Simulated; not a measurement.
{"fragment": "Me-amd", "formula": "C4H9N2", "abbreviations": {"Me-amd": "N,N'-dimethylacetamidinate, C4H9N2"}, "face": "Al₃Sc(111)", "about": "Part of a network of reactions for the thermal atomic layer deposition of Al3Sc on itself. The slab was cut from the crystal at rev-vdW-DF2's lattice (a = 4.094 Å), and is 7.3 Å thick, with its lowest 50% of atoms held and Al and Sc outermost. In rev-vdW-DF2 it had the lowest surface energy of 9 endings of 5 low-index faces that aren't polar, each in its smallest cell, at chemical potentials midway between those of the film's equilibria with its two neighbouring solids. In rev-vdW-DF2's tests of this slab with Cl, CO and an adatom, a finer k-mesh than the energies' moved an energy of adsorption by up to 0.03 eV (2.3%), a wider cell (where the site was the same) by 0.04 eV (2.8%), and more held layers by 0.11 eV (7.6%), where the percentages are of those energies' mean size.", "method": "Plane-wave PAW DFT. rev-vdW-DF2 made the structures and vibrations, from starts that learned potentials proposed, and r²SCAN+rVV10, optB88-vdW and RPBE are single points on those structures. optB88-vdW is close kin to rev-vdW-DF2, so their agreement shows little, and RPBE has no dispersion, so it binds large fragments too weakly. A star marks what is adsorbed. Each fragment is alone in its cell on a clean face, where a film that grows is crowded and rough. Energies are electronic, with no zero-point energy unless they say so. The slab is Al48Sc16, with its lowest 32 atoms held, in a cell of 1.16 nm² by 25 Å, with a dipole correction. Its k-mesh is 2×2 shifted for structures and 3×3 shifted for energies, which are extrapolated from a Gaussian smearing of 0.2 eV. Each energy had a search for lower electronic states. rev-vdW-DF2's also tested for a magnet, and the other methods have spin only where it found one. Free molecules and solids were relaxed in rev-vdW-DF2 too, in cells and meshes of their own, and each method has one cutoff for them and the slab. Atoms count as bonded within 1.22 times the sum of their covalent radii plus 0.1 Å, and hollows of different stacking aren't told apart. Wavenumbers are with the slab held still, so by the reduced mass the stretch of a bond to one of its atoms is too low, by up to about half where that atom is much the lighter.", "search": "The learned potential PET-MAD relaxed 112 starts, which were made by docking it at random sites. It then tried 96 changes to the lowest. Another learned potential relaxed 144 more starts. DFT relaxed 5 of the proposed structures.", "known_errors": ["Against 9 binding energies of H, O and small molecules on Ru, Rh and Ir, derived from measurements, the mean absolute error was 0.33 eV (29% of the mean size) in rev-vdW-DF2, 0.49 (43%) in r²SCAN+rVV10, 0.33 (29%) in optB88-vdW and 0.29 (25%) in RPBE. In rev-vdW-DF2, all of them were too strong. RPBE's error is mostly that of NH₃ and two alkanes, which it binds too weakly or not at all. In rev-vdW-DF2, 7 differences between them of over 0.2 eV (0.61 on average) were 25% off, and 100% had the right sign. So rev-vdW-DF2 missed our pass mark (0.2 eV and 25%, with differences under 50% off and 85% right in sign). Trends between faces are barely tested. No measured case had a halogen, a precursor or a large ligand, or was on Mo or a compound.", "A random 75 early fragments were searched again, about three times as hard and from another seed. In rev-vdW-DF2 that found a state over 0.1 eV lower (3% of a mean formation energy) in 6 of them, by at most 0.8 eV. The larger ones among them had had about 50 to 65 starts on PET-MAD, where later ones have 112."], "formation_energy_eV": {"reaction": "4 CH4(g) + 2 NH3(g) → Me-amd* + 6.5 H2(g)", "rev-vdW-DF2": 2.71, "r²SCAN+rVV10": 3.24, "optB88-vdW": 2.52, "RPBE": 5.03, "range": "2.51 eV, 74% of their mean size (0.72 eV without RPBE)", "signs": "agree"}, "in_rev-vdW-DF2": {"bonded": "N to 1 Al and 1 Sc (×2); C to 1 Al and 1 Sc", "bonds_to_the_slab_Å": {"N5–Al(s)": [1.95], "N5–Sc(s)": [2.21], "C6–Al(s)": [2.08], "C6–Sc(s)": [2.45], "N11–Al(s)": [1.96], "N11–Sc(s)": [2.21]}, "own_bonds_Å": {"C1–N5": 1.47, "N5–C6": 1.51, "C6–C7": 1.53, "C6–N11": 1.5, "N11–C12": 1.47}, "bader_charge_e": -2.24, "bader_charges_e": {"C1": 0.31, "N5": -1.39, "C6": -0.06, "C7": 0.02, "N11": -1.39, "C12": 0.31}, "work_function_eV": {"clean": 4.43, "with_it": 3.89}, "d_band_centre_of_the_bonded_atoms_when_clean_eV": 1.95, "largest_move_of_a_slab_atom_Å": 0.22, "wavenumbers_cm-1": "65 115 126 148 160 215 241 250 275 285 331 334 351 505 514 695 727 742 977 1004 1048 1052 1055 1089 1092 1127 1159 1337 1386 1400 1413 1418 1436 1436 1446 1451 2901 2902 2910 2956 2962 2968 2971 2981 2996", "poses_and_their_eV_above_it_on_the_structures_mesh": [["N to 1 Al and 1 Sc (×2); C to 1 Al and 1 Sc", 0.0], ["N to 1 Al; N to 1 Sc", 0.15], ["N to 1 Al and 1 Sc (×2); C to 1 Sc", 0.26]], "structure_Å": "C1 0.00 0.00 2.68; H2 -0.50 0.95 2.43; H3 -0.61 -0.51 3.44; H4 0.97 0.26 3.13; N5 0.13 -0.80 1.45; C6 0.75 -2.17 1.55; C7 0.24 -2.97 2.75; H8 0.51 -2.49 3.71; H9 -0.85 -3.06 2.72; H10 0.67 -3.98 2.75; N11 2.25 -2.09 1.48; C12 2.98 -1.82 2.73; H13 4.06 -1.79 2.51; H14 2.81 -2.60 3.49; H15 2.72 -0.84 3.18; Sc(s) 1.71 -0.61 -0.08; Al(s) -1.26 -0.63 0.09; Al(s) 0.16 -3.25 -0.13; Al(s) 3.17 -3.15 0.12"}, "run_times": ["a search for a fragment's poses with the learned potential PET-MAD (79 atoms): 787 s on 16 vCPUs (AMD EPYC).", "relaxations with a learned potential, and not DFT (79 atoms): 29 s on one shared H100.", "rev-vdW-DF2 relaxation of a slab, 6 runs (64 to 79 atoms): 17 to 220 s each on 16 vCPUs (AMD EPYC, Intel Xeon).", "rev-vdW-DF2 single point on a slab, with a search for lower electronic states, 3 runs (64 to 79 atoms): 14 to 246 s each on 16 vCPUs (AMD EPYC).", "r²SCAN+rVV10 single point on a slab, with a search for lower electronic states, 2 runs (64 to 79 atoms): 59 to 111 s each on 16 vCPUs (AMD EPYC).", "optB88-vdW single point on a slab, with a search for lower electronic states, 2 runs (64 to 79 atoms): 23 to 54 s each on 16 vCPUs (AMD EPYC).", "RPBE single point on a slab, with a search for lower electronic states, 2 runs (64 to 79 atoms): 12 to 29 s each on 16 vCPUs (AMD EPYC).", "rev-vdW-DF2 force constants of an adsorbate by finite differences in the DFT code, 3 runs (79 atoms): 378 to 502 s each on 16 vCPUs (AMD EPYC)."]}